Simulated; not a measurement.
{"formula": "Tl3La2YS6", "space_group": "C2/m", "property": "spin–orbit splittings at the band edges", "method": {"name": "r²SCAN with spin–orbit coupling", "program": "dft", "known_error": "In our tests on 11 semiconductors with no atom heavier than tellurium, r²SCAN's split-off energies were typically 5% under the measured ones (in Carrier and Wei, arXiv:cond-mat/0403409), while its gaps are usually too narrow, and its spin splittings have had only one test against measurement (Sakano et al., arXiv:1205.3005)."}, "notes": ["The bands, and so the gap, were made self-consistent with spin–orbit coupling, with no atom moved.", "The crystal has an inversion, which with time reversal keeps every level twofold, so no band's spins are split.", "Coordinates of k are in the reciprocal axes of the conventional cell.", "The remaining notes are on the crystal's structure and ground state.", "The gap in r²SCAN+rVV10 is typically 20 to 30% too narrow, by our tests."], "values": {"r²SCAN_gap_without_the_coupling_eV": 2.05, "r²SCAN_gap_with_the_coupling_eV": 2.0, "valence_top_at": "zone-boundary point k = (0, 0, 0.5)", "conduction_bottom_at": "near k = (0.35, 1, −0.42)", "valence_spin_splitting_meV": 0, "valence_spin_splitting_coefficient_α_eV_Å": 0, "conduction_spin_splitting_meV": 0, "conduction_spin_splitting_coefficient_α_eV_Å": 0}, "structure": {"cell": {"a": 7.223, "b": 12.498, "c": 7.772, "beta": 107.99}, "sites": [["Tl", "2a", 0, 0, 0], ["Tl", "4g", 0, 0.3325, 0], ["La", "4h", 0, 0.1666, 0.5], ["Y", "2d", 0, 0.5, 0.5], ["S", "4i", 0.2492, 0, 0.7083], ["S", "8j", 0.2283, 0.34, 0.7043]], "relaxed_in": "r²SCAN+rVV10", "starting_structure": "a calculated one from the Alexandria database"}, "ground_state": {"method": "r²SCAN+rVV10", "program": "dft", "energy_above_hull_meV_per_atom": 14, "magnetic_order": "none"}, "notes_on_the_results": {"notes": ["Without the coupling, neither edge is a threefold level that lies clear of the other bands, so no split-off energy is given."]}, "run_times": {"this_property": ["r²SCAN single point, 2 runs (12 atoms): 15 s (30 k-points) and 28 s (5×5×5 k-mesh) on 4 vCPUs (Intel Xeon).", "r²SCAN single point with band energies (12 atoms, 30 k-points, bands at 77 k-points): 10 s on 16 vCPUs (Intel Xeon).", "r²SCAN single point with band energies, 2 runs (12 atoms, 30 k-points): 18 s (bands at 10 k-points) and 27 s (bands at 26 k-points) on 4 vCPUs (Intel Xeon).", "r²SCAN+SOC single point with band energies (12 atoms, 30 k-points, with a search for the band edges over many further k-points): 35 s on 16 vCPUs (Intel Xeon).", "Together these used 18 vCPU-minutes."]}}